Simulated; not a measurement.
{"formula": "La2Fe2Al2C", "space_group": "C2/m", "property": "magnetic moments under pressure", "method": {"name": "r²SCAN, from cells of slightly less and more volume with the shape and atoms relaxed, at 0 K", "program": "dft", "known_error": "In our tests of r²SCAN on three strongly magnetic metals, the net moment's fall with pressure was within 12% of the measured one in two of them, but three times too small in YFe₂, and in 29 crystals whose d ln m/d ln V was 1 or more, another meta-GGA found no magnetic order in half, and typically differed by a factor of two in the rest."}, "notes": ["The remaining notes are on the crystal's structure and ground state.", "r²SCAN puts the magnetic metals Cr, Fe and Co too low in energy beside many of their compounds, so one that has been made can seem unstable, most of all where that element is among its competing phases.", "r²SCAN can give a metal moments that are too large, or that the real one lacks, and can choose the wrong order."], "caution": "Some of these results are doubtful; see the notes after them.", "values": {"log_moment_slope_with_log_volume": null, "hydrostatic_bulk_modulus_GPa": null}, "structure": {"cell": {"a": 11.249, "b": 4.287, "c": 7.423, "beta": 129.46}, "sites": [["La", "4i", 0.4422, 0, 0.1727], ["Fe", "4i", 0.1899, 0, 0.2834], ["Al", "4i", 0.1696, 0, 0.598], ["C", "2a", 0, 0, 0]], "relaxed_in": "r²SCAN", "starting_structure": "a calculated one from the Alexandria database"}, "ground_state": {"method": "r²SCAN", "program": "dft", "energy_above_hull_meV_per_atom": 107, "magnetic_order": "antiferromagnetic"}, "notes_on_the_results": {"notes": ["Under pressure the cell's shape doesn't follow smoothly, so the numbers that follow may be far off, and don't count as results. With 2% less and more volume (steps of 0.02 in ln V), and the shape and atoms relaxed, in the same magnetic order, the pressure changes by +1.18 and −1.15 GPa, which is a bulk modulus of 58.4 GPa. Each 1% of volume changes a by 0.63%, b by 0.12% and c by 0.28%, and the angles too. The integral of the spin density's size, which is 0.78 μB per atom, changes by +1.34% when squeezed and by +1.38% when stretched. Those make no single slope, as where the spin state changes. The squeezed side alone gives a d ln m/d ln V of −0.67 and the stretched side 0.69, and neither counts as a result.", "Its elastic constants didn't settle whether the structure is mechanically stable, and these results are for it with its symmetry kept."]}, "run_times": {"this_property": ["r²SCAN relaxation in a fixed cell, 9 runs (7 atoms, 672 k-points, spin-polarised): from 48 s (3 steps) to 2.7 min (7 steps) on 16 vCPUs, summing to 14 min."]}}